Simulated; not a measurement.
{"formula": "C3H12N12O3", "space_group": "P-1", "property": "electric field gradients and quadrupole couplings", "method": {"name": "r²SCAN+rVV10", "program": "dft", "known_error": "In our tests on 74 crystals, 83 quadrupole couplings of various elements lay typically 10% from the measured ones, and within 25% four times in five, though small ones can be far off."}, "notes": ["The gradients are for atoms at rest. Vzz is the tensor's principal value of largest size. A coupling is the size of eQVzz/h, for the isotope's tabulated quadrupole moment Q (Stone, IAEA, INDC(NDS)-0833, 2021). A site's number counts its element's sites in the structure's order.", "Our tests had no ²H, and no ¹⁴N in a molecule. Where water or a CH₃, NH₃ or NH₄ group turns, a measured coupling is an average, and can be far smaller.", "The remaining notes are on the crystal's structure and ground state.", "In a crystal of molecules, the gap in r²SCAN+rVV10 was typically 35 to 45% narrower than by G₀W₀ in our tests."], "caution": "Some of these results are doubtful; see the notes after them.", "values": {"sites": {"C1": {"Vzz_1e21_V_per_m2": 2.33, "asymmetry": 0.14}, "C2": {"Vzz_1e21_V_per_m2": 5.5, "asymmetry": 0.02}, "C3": {"Vzz_1e21_V_per_m2": -1.4, "asymmetry": 0.17}, "H1": {"Vzz_1e21_V_per_m2": 2.9, "asymmetry": 0.21, "isotope": "2H", "quadrupole_coupling_size_MHz": 0.201, "highest_NQR_line_MHz": 0.161}, "H2": {"Vzz_1e21_V_per_m2": 3.39, "asymmetry": 0.17, "isotope": "2H", "quadrupole_coupling_size_MHz": 0.234, "highest_NQR_line_MHz": 0.186}, "H3": {"Vzz_1e21_V_per_m2": 2.72, "asymmetry": 0.1, "isotope": "2H", "quadrupole_coupling_size_MHz": 0.188, "highest_NQR_line_MHz": 0.146}, "H4": {"Vzz_1e21_V_per_m2": 3.43, "asymmetry": 0.18, "isotope": "2H", "quadrupole_coupling_size_MHz": 0.237, "highest_NQR_line_MHz": 0.188}, "H5": {"Vzz_1e21_V_per_m2": 3.5, "asymmetry": 0.18, "isotope": "2H", "quadrupole_coupling_size_MHz": 0.242, "highest_NQR_line_MHz": 0.192}, "H6": {"Vzz_1e21_V_per_m2": 3.17, "asymmetry": 0.18, "isotope": "2H", "quadrupole_coupling_size_MHz": 0.219, "highest_NQR_line_MHz": 0.174}, "H7": {"Vzz_1e21_V_per_m2": 3.33, "asymmetry": 0.19, "isotope": "2H", "quadrupole_coupling_size_MHz": 0.23, "highest_NQR_line_MHz": 0.184}, "H8": {"Vzz_1e21_V_per_m2": 3.51, "asymmetry": 0.19, "isotope": "2H", "quadrupole_coupling_size_MHz": 0.243, "highest_NQR_line_MHz": 0.193}, "H9": {"Vzz_1e21_V_per_m2": 2.72, "asymmetry": 0.11, "isotope": "2H", "quadrupole_coupling_size_MHz": 0.188, "highest_NQR_line_MHz": 0.146}, "H10": {"Vzz_1e21_V_per_m2": 2.73, "asymmetry": 0.1, "isotope": "2H", "quadrupole_coupling_size_MHz": 0.189, "highest_NQR_line_MHz": 0.146}, "H11": {"Vzz_1e21_V_per_m2": 3.45, "asymmetry": 0.15, "isotope": "2H", "quadrupole_coupling_size_MHz": 0.238, "highest_NQR_line_MHz": 0.187}, "H12": {"Vzz_1e21_V_per_m2": 3.21, "asymmetry": 0.2, "isotope": "2H", "quadrupole_coupling_size_MHz": 0.222, "highest_NQR_line_MHz": 0.178}, "O1": {"Vzz_1e21_V_per_m2": 25.2, "asymmetry": 0.97, "isotope": "17O", "quadrupole_coupling_size_MHz": 15.6, "highest_NQR_line_MHz": 4.15}, "O2": {"Vzz_1e21_V_per_m2": 21.4, "asymmetry": 0.88, "isotope": "17O", "quadrupole_coupling_size_MHz": 13.2, "highest_NQR_line_MHz": 3.57}, "O3": {"Vzz_1e21_V_per_m2": 21.8, "asymmetry": 0.83, "isotope": "17O", "quadrupole_coupling_size_MHz": 13.5, "highest_NQR_line_MHz": 3.66}, "N1": {"Vzz_1e21_V_per_m2": -11.0, "asymmetry": 0.58, "Vzz_axis": "at 84° to the line to its nearest atom, an H", "isotope": "14N", "quadrupole_coupling_size_MHz": 5.42, "highest_NQR_line_MHz": 4.86}, "N2": {"Vzz_1e21_V_per_m2": -10.8, "asymmetry": 0.52, "Vzz_axis": "at 80° to the line to its nearest atom, an H", "isotope": "14N", "quadrupole_coupling_size_MHz": 5.36, "highest_NQR_line_MHz": 4.71}, "N3": {"Vzz_1e21_V_per_m2": -12.2, "asymmetry": 0.82, "Vzz_axis": "at 65° to the line to its nearest atom, an H", "isotope": "14N", "quadrupole_coupling_size_MHz": 6.01, "highest_NQR_line_MHz": 5.74}, "N4": {"Vzz_1e21_V_per_m2": -11.8, "asymmetry": 0.42, "Vzz_axis": "at 89° to the line to its nearest atom, an H", "isotope": "14N", "quadrupole_coupling_size_MHz": 5.84, "highest_NQR_line_MHz": 4.99}, "N5": {"Vzz_1e21_V_per_m2": -10.2, "asymmetry": 0.6, "Vzz_axis": "at 88° to its shortest bond (to N)", "isotope": "14N", "quadrupole_coupling_size_MHz": 5.04, "highest_NQR_line_MHz": 4.54}, "N6": {"Vzz_1e21_V_per_m2": 9.91, "asymmetry": 0.22, "Vzz_axis": "at 22° to its shortest bond (to N)", "isotope": "14N", "quadrupole_coupling_size_MHz": 4.9, "highest_NQR_line_MHz": 3.94}, "N7": {"Vzz_1e21_V_per_m2": -8.08, "asymmetry": 0.85, "Vzz_axis": "at 44° to its shortest bond (to N)", "isotope": "14N", "quadrupole_coupling_size_MHz": 3.99, "highest_NQR_line_MHz": 3.84}, "N8": {"Vzz_1e21_V_per_m2": -11.8, "asymmetry": 0.82, "Vzz_axis": "at 65° to the line to its nearest atom, an H", "isotope": "14N", "quadrupole_coupling_size_MHz": 5.84, "highest_NQR_line_MHz": 5.58}, "N9": {"Vzz_1e21_V_per_m2": 1.17, "asymmetry": 0.85, "Vzz_axis": "towards a neighbouring O", "isotope": "14N", "quadrupole_coupling_size_MHz": 0.578, "highest_NQR_line_MHz": 0.556}, "N10": {"Vzz_1e21_V_per_m2": -12.0, "asymmetry": 0.84, "Vzz_axis": "at 63° to the line to its nearest atom, an H", "isotope": "14N", "quadrupole_coupling_size_MHz": 5.95, "highest_NQR_line_MHz": 5.71}, "N11": {"Vzz_1e21_V_per_m2": -8.75, "asymmetry": 0.51, "Vzz_axis": "at 55° to its shortest bond (to N)", "isotope": "14N", "quadrupole_coupling_size_MHz": 4.32, "highest_NQR_line_MHz": 3.8}, "N12": {"Vzz_1e21_V_per_m2": -7.79, "asymmetry": 0.8, "Vzz_axis": "at 43° to its shortest bond (to C)", "isotope": "14N", "quadrupole_coupling_size_MHz": 3.85, "highest_NQR_line_MHz": 3.65}}}, "structure": {"cell": {"a": 6.704, "b": 7.78, "c": 10.462, "alpha": 105.24, "beta": 97.61, "gamma": 98.4}, "sites": [["C", "2i", 0.0285, -0.0048, 0.1814], ["C", "2i", 0.263, 0.1207, 0.5192], ["C", "2i", 0.2618, 0.5313, 0.66], ["H", "2i", 0.0663, 0.2437, 0.7804], ["H", "2i", 0.1788, 0.8657, 0.8769], ["H", "2i", 0.1749, -0.0124, 0.5095], ["H", "2i", 0.1897, 0.3803, 0.2177], ["H", "2i", 0.2091, 0.285, 0.0592], ["H", "2i", 0.2673, 0.7104, 0.162], ["H", "2i", 0.2789, 0.7766, 0.328], ["H", "2i", 0.3312, 0.1053, 0.2008], ["H", "2i", 0.3583, 0.1753, 0.6185], ["H", "2i", 0.3522, 0.1161, 0.4392], ["H", "2i", 0.3879, 0.0004, 0.7572], ["H", "2i", 0.4334, 0.1457, 0.9095], ["O", "2i", 0.1096, 0.2328, 0.5064], ["O", "2i", 0.2691, 0.5213, 0.9844], ["O", "2i", 0.4093, 0.7354, 0.9075], ["N", "2i", 0.0584, 0.853, 0.2246], ["N", "2i", 0.1618, 0.9837, 0.8566], ["N", "2i", 0.1379, 0.2696, 0.1364], ["N", "2i", 0.1845, 0.1173, 0.1726], ["N", "2i", 0.2007, 0.4086, 0.5359], ["N", "2i", 0.229, 0.4703, 0.7667], ["N", "2i", 0.2342, 0.4869, 0.4397], ["N", "2i", 0.2572, 0.8153, 0.2422], ["N", "2i", 0.3056, 0.5799, 0.8885], ["N", "2i", 0.326, 0.0875, 0.8245], ["N", "2i", 0.314, 0.6544, 0.5024], ["N", "2i", 0.3358, 0.6886, 0.6381]], "relaxed_in": "r²SCAN+rVV10", "starting_structure": "a measured one from the Crystallography Open Database"}, "ground_state": {"method": "r²SCAN+rVV10", "program": "dft", "energy_above_hull_meV_per_atom": 450, "magnetic_order": "none"}, "notes_on_the_results": {"notes": ["By Löwdin's projections, N10's p orbital along the axis of Vzz holds 1.78 electrons, and the two across it 1.17 each on average; N3's p orbital along the axis of Vzz holds 1.79 electrons, and the two across it 1.17 each on average; N8's p orbital along the axis of Vzz holds 1.79 electrons, and the two across it 1.18 each on average. These counts move charge from anions to cations, so they compare only between sites with like neighbours, and to about 0.03 electron. In our tests such counts followed large changes of a gradient, but not always those of about 10%.", "Where the asymmetry is near 1, Vzz's sign and axis say little.", "The remaining notes are on the crystal's structure and ground state.", "Its volume ends 7% smaller than in the measured structure from which it began. The calculation leaves out thermal and zero-point expansion.", "Another structure of this formula, a measured one (COD 7051677) in space group P-1 too, made of separate CH₆ON₃, C₂N₁₀ and H₂O groups, lies 233 meV per atom below the crystal."]}, "run_times": {"this_property": ["r²SCAN+rVV10 single point with electric field gradients (60 atoms, 84 k-points): 25 s on 16 vCPUs (AMD EPYC).", "r²SCAN+rVV10 single point (60 atoms, 84 k-points): 42 s on 16 vCPUs (AMD EPYC).", "Together these used 18 vCPU-minutes."]}}